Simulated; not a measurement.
{"formula": "Pt", "space_group": "Fm-3m", "property": "the elastic constants, and the bulk, shear and Young's moduli, in a hybrid", "method": {"name": "small strains in a hybrid, starting from the crystal as relaxed in PBE0", "program": "dft", "run_in": "PBE0", "in_general": "The crystal is strained slightly along each independent direction, in the hybrid that relaxed it and its own magnetic order. Each cell's atoms are relaxed on a coarse k-mesh, and r²SCAN's change of stress on a fine one corrects for that, except in a magnetic or correlated insulator, or where a strain nearly closes r²SCAN's gap. The moduli are Hill's means at 0 K. The DFT code relaxes the crystal and each strained cell's atoms, and gives the stresses. Our own scripts combine them and fit the constants."}, "caution": "Some of these results are doubtful; see the notes after them.", "structure": {"cell": {"a": 3.936}, "sites": [["Pt", "4a", 0, 0, 0]], "relaxed_in": "PBE0", "starting_structure": "a measured one from the Crystallography Open Database"}, "values": {"bulk_modulus_in_GPa": null, "shear_modulus_in_GPa": null, "Young's_modulus_in_GPa": null}, "notes_on_the_results": {"notes": ["There are no reliable elastic constants in PBE0. A strained cell lies 1.3 meV per atom higher than it would if its stress were linear in the strain, so the stresses give no reliable elastic constants. That can happen where a strain lets an open shell's orbitals or spins settle into another state, or where the crystal is near an instability.", "A linear fit to the stresses all the same gives, in GPa, C₁₁ = 360, C₁₂ = 217, C₄₄ = 102 (atoms relaxed under strains of about 2%). Hill's mean of those gives a bulk modulus of 265 GPa and a shear modulus of 88.3 GPa. These numbers may be far off, and don't count as results."]}, "run_times": {"this_calculation": ["r²SCAN relaxation in a fixed cell for the elastic constants, 2 runs (1 atom, 29×29×29 k-mesh, spin-polarised, 1 step): 20 to 39 s each on 4 vCPUs (Intel Xeon).", "r²SCAN relaxation in a fixed cell for the elastic constants, 4 runs (1 atom, 29×29×29 k-mesh, spin-polarised, 1 step): 24 to 47 s each on 16 vCPUs, summing to 2.5 min.", "PBE0 relaxation in a fixed cell for the elastic constants, 3 runs (1 atom, 14×14×14 k-mesh, spin-polarised, 1 step): 22 to 91 s each on 16 vCPUs (AMD EPYC), summing to 3.1 min.", "r²SCAN single point for the elastic constants, 16 runs (1 atom, spin-polarised): from 4 s (14×14×14 k-mesh) to 88 s (29×29×29 k-mesh) on 4 vCPUs, summing to 8.2 min.", "PBE0 single point for the elastic constants, 2 runs (1 atom, 16×16×16 k-mesh, spin-polarised): 2.7 to 6.4 min each on 16 vCPUs (Intel Xeon).", "Together these used 4.5 vCPU-hours."]}}